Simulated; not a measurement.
{"material": "Mg(0001) on CeO₂(111) (fluorite structure)", "family": "metal films on ceramics with which they would react", "design": {"metal": "Mg(0001)", "substrate": "CeO2(111)"}, "interface": "Mg(0001) on CeO₂(111) (fluorite structure)", "metal_structure": "hcp", "model": "A clean film on a clean face, at 0 K. It is strained to a common cell with at least six of its atoms to a layer, and never to a smaller one or a multiple of that, even where the two lattices match, so it usually meets the face at many different sites. The work of adhesion is the work to part them, or twice the metal's surface energy if that is less. The contact angle follows from it by the Young–Dupré equation.", "method": "r²SCAN+rVV10 with PAW at 450 eV, in the DFT code. The learned potential PET-MAD searched for the face's reconstruction and the film's placing, and DFT relaxed the lowest that it found, with the ceramic's lower half held and the film's outer layers rigid. There is no dipole correction. Each material's crystal and surface energy, and an insulator's band edges, were calculated once beforehand, and aren't among this design's timed runs.", "check_against_measurements": {"summary": "This method failed its check. On 45 pairs that would react, changes in the work of adhesion were 1.3 J/m² from those of liquid drops, mostly read at second hand, where 0.45 was allowed and predicting none gives 0.94. Under half of the large changes had the right sign. The drops' works were divided by 0.78, for temperature. A real drop lies on the products of its reaction, while this film lies on the unreacted crystal. The angle was not scored, and the height and any barrier are unchecked.", "properties": {}}, "warnings": ["A barrier below about 1 eV may be no barrier at all, since r²SCAN's Fermi level stops near its own conduction edge, which lies up to 0.8 eV below HSE06's.", "There is no Hubbard U, and no spin unless the metal is a magnet, so electrons that pass to the oxide's cations are poorly described."], "work_of_adhesion_J_per_m2": 1.33, "work_to_part_J_per_m2": 1.53, "work_to_part_before_sides_relax_J_per_m2": 3.85, "work_to_part_by_PET_MAD_J_per_m2": 1.6, "given_back_as_sides_relax_J_per_m2": {"film": 0.2, "ceramic": 2.12}, "contact_angle_degrees": 0, "metal_surface_energy_J_per_m2": 0.66, "ceramic_surface_energy_mean_of_both_faces_J_per_m2": 1.06, "first_layer_above_highest_ceramic_atom_angstrom": 1.21, "first_layer_to_nearest_ceramic_atom": {"Mg–O": {"least_angstrom": 1.98, "mean_angstrom": 2.09, "film_atoms": 13, "film_atoms_near_the_least": 12, "near_means_within_angstrom": 0.35}, "Mg–Ce": {"least_angstrom": 3.16, "mean_angstrom": 3.45, "film_atoms": 13, "film_atoms_near_the_least": 8, "near_means_within_angstrom": 0.35}}, "in_the_top_angstrom_of_a_cell_of_the_bare_face": "1 O and 1 Ce", "area_angstrom2": 114.5, "film_principal_strains": [0.0018, 0.0018], "angle_as_laid_between_film_shortest_in_plane_bond_and_face_shortest_repeat_degrees": 13.9, "k_mesh": [3, 3, 1], "electron_barrier_with_HSE06_edges_eV": 0.62, "ceramic_HSE06_gap_on_its_mesh_eV": 3.7, "barrier_range_over_the_middle_atoms_eV": 1.18, "barrier_definition": "The bulk's HSE06 conduction edge, lined up on the electrostatic potential at the slab's middle atoms, less the slab's r²SCAN+rVV10 Fermi level. The range is the span of those atoms' line-ups. That span is between single sites of a thin, relaxed slab, and isn't the mean's error. In 173 test designs the innermost atoms alone moved the mean by at most about 0.25 eV.", "bulk_HSE06_and_r2SCAN_edges_seconds_on_16_CPUs": 5, "structure_relaxed_by_PET_MAD": {"cell_angstrom": [[5.75, 9.959, 0.0], [-11.5, 0.0, 0.0], [0.0, 0.0, 28.792]], "elements": ["O", "O", "O", "O", "O", "O", "O", "O", "O", "Ce", "Ce", "Ce", "Ce", "Ce", "Ce", "Ce", "Ce", "Ce", "O", "O", "O", "O", "O", "O", "O", "O", "O", "O", "O", "O", "O", "O", "O", "O", "O", "O", "Ce", "Ce", "Ce", "Ce", "Ce", "Ce", "Ce", "Ce", "Ce", "O", "O", "O", "O", "O", "O", "O", "O", "O", "O", "O", "O", "O", "O", "O", "O", "O", "O", "Ce", "Ce", "Ce", "Ce", "Ce", "Ce", "Ce", "Ce", "Ce", "O", "O", "O", "O", "O", "O", "O", "O", "O", "Mg", "Mg", "Mg", "Mg", "Mg", "Mg", "Mg", "Mg", "Mg", "Mg", "Mg", "Mg", "Mg", "Mg", "Mg", "Mg", "Mg", "Mg", "Mg", "Mg", "Mg", "Mg", "Mg", "Mg", "Mg", "Mg", "Mg", "Mg", "Mg", "Mg", "Mg", "Mg", "Mg", "Mg", "Mg", "Mg", "Mg", "Mg", "Mg", "Mg", "Mg", "Mg", "Mg", "Mg", "Mg", "Mg", "Mg", "Mg", "Mg", "Mg", "Mg", "Mg"], "positions_angstrom": [[-3.835, 2.213, 5.5], [-1.918, 5.532, 5.5], [-0.001, 8.852, 5.5], [-0.001, 2.213, 5.5], [1.915, 5.532, 5.5], [3.832, 8.852, 5.5], [-7.668, 2.213, 5.5], [-5.751, 5.532, 5.5], [-3.835, 8.852, 5.5], [-5.751, 1.107, 6.263], [-3.835, 4.426, 6.263], [-1.918, 7.746, 6.263], [-1.918, 1.107, 6.263], [-0.002, 4.426, 6.263], [1.915, 7.746, 6.263], [-9.585, 1.107, 6.263], [-7.668, 4.426, 6.263], [-5.751, 7.746, 6.263], [-1.918, 9.959, 7.05], [-5.751, 3.319, 7.05], [-3.834, 6.639, 7.05], [1.915, 9.959, 7.05], [-1.918, 3.319, 7.05], [-0.001, 6.639, 7.05], [5.749, 9.959, 7.05], [1.915, 3.319, 7.05], [3.832, 6.639, 7.05], [-5.751, 1.106, 8.576], [-3.834, 4.426, 8.576], [-1.918, 7.745, 8.576], [-1.918, 1.106, 8.576], [-0.001, 4.426, 8.576], [1.915, 7.745, 8.576], [-9.584, 1.106, 8.576], [-7.668, 4.426, 8.576], [-5.751, 7.745, 8.576], [-7.666, 0.0, 9.373], [-5.75, 3.32, 9.373], [-3.833, 6.639, 9.373], [-3.833, 0.0, 9.373], [-1.917, 3.32, 9.373], [0.0, 6.639, 9.373], [0.0, 0.0, 9.373], [1.917, 3.32, 9.373], [3.833, 6.639, 9.373], [-3.836, 2.232, 10.23], [-1.922, 5.524, 10.319], [0.015, 8.848, 10.255], [0.008, 2.21, 10.252], [1.893, 5.523, 10.245], [3.838, 8.855, 10.244], [-7.648, 2.199, 10.283], [-5.737, 5.551, 10.339], [-3.853, 8.849, 10.362], [-1.843, 9.92, 12.012], [-5.687, 3.261, 11.993], [-3.744, 6.63, 12.163], [1.931, 10.03, 11.9], [-1.932, 3.263, 11.883], [0.012, 6.66, 11.949], [5.674, 10.005, 11.965], [1.916, 3.322, 11.784], [3.729, 6.675, 11.843], [-3.81, 2.248, 12.484], [-1.873, 5.463, 12.588], [0.048, 8.824, 12.538], [0.071, 2.246, 12.507], [1.904, 5.459, 12.495], [3.826, 8.804, 12.49], [-7.714, 2.242, 12.52], [-5.844, 5.576, 12.561], [-3.896, 8.911, 12.633], [-5.479, 0.695, 14.344], [-3.536, 4.128, 14.055], [-1.393, 7.92, 14.226], [-2.228, 1.246, 14.303], [0.025, 4.315, 13.559], [2.002, 8.208, 14.006], [-9.553, 1.221, 13.516], [-7.729, 4.451, 13.41], [-5.971, 7.73, 13.553], [-12.508, 9.474, 15.431], [-9.439, 9.976, 15.054], [-11.573, 12.162, 15.61], [-3.81, 8.417, 15.996], [-6.487, 10.655, 15.582], [-8.229, 12.968, 15.337], [1.353, 15.12, 15.542], [-3.501, 11.45, 15.461], [-5.269, 14.132, 15.477], [-7.135, 16.586, 15.728], [-1.999, 14.479, 15.379], [-9.659, 7.071, 15.595], [-6.49, 7.442, 15.451], [-10.545, 8.744, 18.025], [-7.465, 9.315, 18.025], [-9.54, 11.739, 18.004], [-13.548, 7.97, 18.318], [-4.383, 10.244, 18.221], [-6.452, 12.542, 18.014], [-8.56, 14.824, 18.106], [-1.274, 10.988, 18.151], [-3.376, 13.303, 18.03], [-5.512, 15.648, 18.14], [-0.217, 14.015, 18.072], [-2.422, 16.28, 18.102], [-5.128, 7.064, 18.235], [-12.229, 9.194, 20.729], [-9.133, 9.96, 20.729], [-11.344, 12.259, 20.729], [-3.825, 8.428, 20.729], [-6.037, 10.726, 20.729], [-8.248, 13.025, 20.729], [1.04, 15.323, 20.729], [-2.941, 11.492, 20.729], [-5.152, 13.791, 20.729], [-7.364, 16.089, 20.729], [-2.056, 14.557, 20.729], [-10.018, 6.896, 20.729], [-6.922, 7.662, 20.729], [-10.46, 8.684, 23.292], [-7.364, 9.45, 23.292], [-9.575, 11.748, 23.292], [-13.556, 7.918, 23.292], [-4.268, 10.216, 23.292], [-6.479, 12.514, 23.292], [-8.691, 14.812, 23.292], [-1.172, 10.982, 23.292], [-3.383, 13.28, 23.292], [-5.595, 15.578, 23.292], [-0.287, 14.046, 23.292], [-2.499, 16.344, 23.292], [-5.152, 7.151, 23.292]]}, "structure_relaxed_by_DFT": {"cell_angstrom": [[5.75, 9.959, 0.0], [-11.5, 0.0, 0.0], [0.0, 0.0, 28.792]], "elements": ["O", "O", "O", "O", "O", "O", "O", "O", "O", "Ce", "Ce", "Ce", "Ce", "Ce", "Ce", "Ce", "Ce", "Ce", "O", "O", "O", "O", "O", "O", "O", "O", "O", "O", "O", "O", "O", "O", "O", "O", "O", "O", "Ce", "Ce", "Ce", "Ce", "Ce", "Ce", "Ce", "Ce", "Ce", "O", "O", "O", "O", "O", "O", "O", "O", "O", "O", "O", "O", "O", "O", "O", "O", "O", "O", "Ce", "Ce", "Ce", "Ce", "Ce", "Ce", "Ce", "Ce", "Ce", "O", "O", "O", "O", "O", "O", "O", "O", "O", "Mg", "Mg", "Mg", "Mg", "Mg", "Mg", "Mg", "Mg", "Mg", "Mg", "Mg", "Mg", "Mg", "Mg", "Mg", "Mg", "Mg", "Mg", "Mg", "Mg", "Mg", "Mg", "Mg", "Mg", "Mg", "Mg", "Mg", "Mg", "Mg", "Mg", "Mg", "Mg", "Mg", "Mg", "Mg", "Mg", "Mg", "Mg", "Mg", "Mg", "Mg", "Mg", "Mg", "Mg", "Mg", "Mg", "Mg", "Mg", "Mg", "Mg", "Mg", "Mg"], "positions_angstrom": [[-3.835, 2.213, 5.5], [-1.918, 5.532, 5.5], [-0.001, 8.852, 5.5], [-0.001, 2.213, 5.5], [1.915, 5.532, 5.5], [3.832, 8.852, 5.5], [-7.668, 2.213, 5.5], [-5.751, 5.532, 5.5], [-3.835, 8.852, 5.5], [-5.751, 1.107, 6.263], [-3.835, 4.426, 6.263], [-1.918, 7.746, 6.263], [-1.918, 1.107, 6.263], [-0.002, 4.426, 6.263], [1.915, 7.746, 6.263], [-9.585, 1.107, 6.263], [-7.668, 4.426, 6.263], [-5.751, 7.746, 6.263], [-1.918, 9.959, 7.05], [-5.751, 3.319, 7.05], [-3.834, 6.639, 7.05], [1.915, 9.959, 7.05], [-1.918, 3.319, 7.05], [-0.001, 6.639, 7.05], [5.749, 9.959, 7.05], [1.915, 3.319, 7.05], [3.832, 6.639, 7.05], [-5.751, 1.106, 8.576], [-3.834, 4.426, 8.576], [-1.918, 7.745, 8.576], [-1.918, 1.106, 8.576], [-0.001, 4.426, 8.576], [1.915, 7.745, 8.576], [-9.584, 1.106, 8.576], [-7.668, 4.426, 8.576], [-5.751, 7.745, 8.576], [-7.666, 0.0, 9.373], [-5.75, 3.32, 9.373], [-3.833, 6.639, 9.373], [-3.833, 0.0, 9.373], [-1.917, 3.32, 9.373], [0.0, 6.639, 9.373], [0.0, 0.0, 9.373], [1.917, 3.32, 9.373], [3.833, 6.639, 9.373], [-3.845, 2.236, 10.228], [-1.929, 5.526, 10.306], [0.005, 8.844, 10.242], [0.008, 2.203, 10.245], [1.894, 5.526, 10.242], [3.844, 8.854, 10.238], [-7.651, 2.206, 10.271], [-5.738, 5.545, 10.319], [-3.853, 8.85, 10.353], [-1.852, 9.938, 11.997], [-5.703, 3.27, 12.008], [-3.767, 6.629, 12.145], [1.93, 10.014, 11.868], [-1.923, 3.265, 11.866], [0.01, 6.652, 11.941], [5.687, 10.001, 11.973], [1.912, 3.324, 11.776], [3.743, 6.667, 11.834], [-3.812, 2.233, 12.467], [-1.875, 5.447, 12.547], [0.045, 8.822, 12.509], [0.074, 2.25, 12.482], [1.903, 5.462, 12.479], [3.828, 8.806, 12.476], [-7.726, 2.252, 12.487], [-5.847, 5.584, 12.53], [-3.892, 8.909, 12.581], [-5.456, 0.716, 14.306], [-3.516, 4.131, 14.026], [-1.419, 7.938, 14.205], [-2.227, 1.22, 14.245], [0.022, 4.324, 13.578], [1.999, 8.191, 13.987], [-9.558, 1.227, 13.539], [-7.741, 4.445, 13.449], [-5.967, 7.725, 13.578], [-12.491, 9.47, 15.425], [-9.435, 9.96, 15.037], [-11.545, 12.151, 15.639], [-3.81, 8.386, 15.984], [-6.478, 10.642, 15.573], [-8.197, 12.965, 15.311], [1.358, 15.09, 15.55], [-3.47, 11.444, 15.483], [-5.258, 14.104, 15.499], [-7.119, 16.584, 15.709], [-2.001, 14.48, 15.423], [-9.687, 7.069, 15.608], [-6.518, 7.442, 15.474], [-10.543, 8.76, 18.052], [-7.449, 9.32, 18.047], [-9.541, 11.754, 18.027], [-13.54, 7.97, 18.314], [-4.371, 10.222, 18.223], [-6.453, 12.528, 18.039], [-8.557, 14.836, 18.114], [-1.29, 10.986, 18.156], [-3.381, 13.296, 18.067], [-5.526, 15.652, 18.157], [-0.225, 14.028, 18.108], [-2.42, 16.288, 18.126], [-5.122, 7.065, 18.241], [-12.228, 9.197, 20.706], [-9.132, 9.963, 20.706], [-11.344, 12.261, 20.706], [-3.825, 8.431, 20.706], [-6.036, 10.729, 20.706], [-8.248, 13.027, 20.706], [1.04, 15.325, 20.706], [-2.94, 11.495, 20.706], [-5.152, 13.793, 20.706], [-7.363, 16.092, 20.706], [-2.056, 14.559, 20.706], [-10.017, 6.899, 20.706], [-6.921, 7.665, 20.706], [-10.459, 8.686, 23.269], [-7.363, 9.452, 23.269], [-9.575, 11.75, 23.269], [-13.555, 7.92, 23.269], [-4.267, 10.218, 23.269], [-6.479, 12.516, 23.269], [-8.69, 14.815, 23.269], [-1.171, 10.984, 23.269], [-3.383, 13.283, 23.269], [-5.594, 15.581, 23.269], [-0.286, 14.049, 23.269], [-2.498, 16.347, 23.269], [-5.152, 7.154, 23.269]]}, "work_of_adhesion_is_capped": "The calculated work to part is larger than the metal's own work of cohesion, so the work of adhesion is the latter. The work to part is the interface's, and a margin of under about 0.1 J/m² doesn't settle which would break first.", "notes_on_the_results": {"warnings": ["The ceramic's top, from which the height is taken, is at its highest O, and 1.06 Å above the bare face's. Of the atoms in its outer 1 Å, 9 of 9 O have risen by 0.21 to 1.06 Å. The rest have kept their heights within 0.1 Å.", "By PET-MAD's energies of known phases, these two would react, by 0.19 eV an atom. This is their contact before any new phase has grown."]}, "run_times": ["search of a film's placings with PET-MAD (133 atoms): 132 s on 16 vCPUs (AMD EPYC).", "r²SCAN+rVV10 relaxation of a slab, 5 runs (81 to 133 atoms): 692 to 5,554 s each on 16 vCPUs (Intel Xeon).", "r²SCAN+rVV10 relaxation of a slab, 2 runs (52 atoms): 54 to 534 s each on 16 vCPUs (Intel Xeon).", "r²SCAN+rVV10 levels of a slab (133 atoms): 1,688 s on 16 vCPUs (Intel Xeon)."]}